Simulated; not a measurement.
{"formula": "C21H15BrOS", "space_group": "P-1", "property": "Bader charges", "method": {"name": "r²SCAN+rVV10, with Bader's analysis of the density", "program": "our DFT code", "known_error": "In our tests on over 100 crystals, our DFT code's and VASP's mean charges of an element differed by 0.01 e in the median, and by about 0.3 e at most, in perchlorates, where our DFT code's match a calculation with all the electrons."}, "notes": ["Sites are numbered by element in the order of the structure's list, and are given only where an element's atoms differ by 0.05 e or more.", "A Bader charge is not an oxidation state: in a salt it's usually smaller, and in an alloy it also counts how the atoms share the space.", "Our own script averages the atoms' charges, and gives any maximum of the density on a bond between two like atoms of a non-metal or metalloid to those atoms.", "The remaining notes are on the crystal's structure and ground state.", "In a crystal of molecules, the gap in r²SCAN+rVV10 was typically 35 to 45% narrower than by G₀W₀ in our tests."], "structure": {"cell": {"a": 7.651, "b": 9.009, "c": 12.516, "alpha": 101.04, "beta": 107.62, "gamma": 88.88}, "sites": [["C", "2i", 0.0145, 0.1619, 0.2649], ["C", "2i", 0.056, 0.3787, 0.81], ["C", "2i", 0.0964, 0.5161, 0.8862], ["C", "2i", 0.1324, 0.9, 0.5959], ["C", "2i", 0.1387, 0.8983, 0.7088], ["C", "2i", 0.1574, 0.1951, 0.1415], ["C", "2i", 0.164, 0.2578, 0.3265], ["C", "2i", 0.1724, 0.32, 0.7479], ["C", "2i", 0.2047, 0.5342, 0.4737], ["C", "2i", 0.2048, 0.188, 0.0426], ["C", "2i", 0.2562, 0.5974, 0.8992], ["C", "2i", 0.2562, 0.2823, 0.2467], ["C", "2i", 0.2825, 0.9539, 0.5723], ["C", "2i", 0.2991, 0.9543, 0.7972], ["C", "2i", 0.3314, 0.4032, 0.7618], ["C", "2i", 0.3589, 0.2749, 0.052], ["C", "2i", 0.3753, 0.5438, 0.8361], ["C", "2i", 0.409, 0.3693, 0.2543], ["C", "2i", 0.4411, 0.0082, 0.6603], ["C", "2i", 0.448, 0.0088, 0.7728], ["C", "2i", 0.4613, 0.366, 0.1563], ["H", "2i", 0.0034, 0.5607, 0.9334], ["H", "2i", 0.0096, 0.8588, 0.5268], ["H", "2i", 0.0672, 0.5512, 0.42], ["H", "2i", 0.1239, 0.121, 0.962], ["H", "2i", 0.1413, 0.2114, 0.69], ["H", "2i", 0.2175, 0.587, 0.5619], ["H", "2i", 0.2741, 0.954, 0.4842], ["H", "2i", 0.3081, 0.5851, 0.4466], ["H", "2i", 0.2851, 0.7062, 0.9572], ["H", "2i", 0.3076, 0.9528, 0.8848], ["H", "2i", 0.3977, 0.2762, 0.9756], ["H", "2i", 0.4239, 0.3564, 0.7146], ["H", "2i", 0.4286, 0.9501, 0.1578], ["H", "2i", 0.4419, 0.9502, 0.3586], ["H", "2i", 0.4876, 0.4362, 0.3358], ["O", "2i", 0.0109, 0.1218, 0.1521], ["S", "2i", 0.2367, 0.3337, 0.4727], ["Br", "2i", 0.1649, 0.7319, 0.21]], "relaxed_in": "r²SCAN+rVV10", "starting_structure": "a measured one from the Crystallography Open Database"}, "values": {"mean_charges_e": {"C": 0.01, "H": 0.06, "O": -1.16, "S": 0.09, "Br": -0.11}, "charges_of_unlike_sites_e": {"C1": 0.43, "C2": -0.13, "C3": 0.01, "C4": -0.04, "C5": 0.01, "C6": 0.43, "C7": -0.13, "C8": 0.0, "C9": -0.14, "C10": 0.0, "C11": -0.02, "C12": 0.01, "C13": -0.04, "C14": -0.03, "C15": -0.04, "C16": -0.03, "C17": 0.0, "C18": -0.01, "C19": -0.04, "C20": -0.02, "C21": 0.01, "H1": 0.08, "H2": 0.08, "H3": 0.07, "H4": 0.1, "H5": 0.08, "H6": 0.06, "H7": 0.05, "H8": 0.06, "H9": 0.05, "H10": 0.06, "H11": 0.06, "H12": 0.06, "H13": 0.04, "H14": 0.04, "H15": 0.06}, "mean_basin_volumes_Å3": {"C": 10.7, "H": 6.5, "O": 13.9, "S": 26.2, "Br": 37.7}}, "ground_state": {"method": "r²SCAN+rVV10", "program": "our DFT code", "energy_above_hull_meV_per_atom": 189, "magnetic_order": "none"}, "run_times": {"this_property": ["Our DFT code, r²SCAN+rVV10 single point with Bader charges (78 atoms, 60 k-points): 76 s on 16 vCPUs (Intel Xeon)."]}}